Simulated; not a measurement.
{"formula": "MoSCl3", "space_group": "C2/c", "property": "band gap", "method": {"name": "HSE06, without phonons or spin–orbit coupling", "program": "dft", "known_error": "In our one test on a magnet of a 4d or 5d metal HSE06's gap was about 2 eV wider than the measured one, and in 44 magnetic insulators of 3d metals it missed by 0.7 eV on average."}, "notes": ["Whether the gap is direct is judged in the zone of the magnetic cell, which is twice as large as the crystal's primitive cell and folds its bands.", "Excitations within a partly filled d shell can absorb light far below this gap.", "An atomic sphere holds only a third to three quarters of a 4d or 5d ion's spin.", "The remaining notes are on the crystal's structure and ground state.", "r²SCAN+U+rVV10 can choose the wrong magnetic order, or give one to a crystal that really has none."], "caution": "The crystal's structure or ground state is in some doubt; see the notes after the results.", "structure": {"cell": {"a": 16.476, "b": 6.356, "c": 12.328, "beta": 132.03}, "sites": [["Mo", "8f", 0.0362, 0.101, 0.393], ["S", "8f", 0.0775, 0.3745, 0.2926], ["Cl", "8f", 0.0589, 0.2226, 0.0242], ["Cl", "8f", 0.1275, 0.098, 0.8308], ["Cl", "8f", 0.1976, 0.2201, 0.6213]], "relaxed_in": "r²SCAN+U+rVV10 (U = 2.7 eV on Mo)", "starting_structure": "a measured one from the Crystallography Open Database"}, "values": {"band_gap_eV": 2.83, "gap_type": "indirect, but nearly direct", "least_direct_gap_eV": 2.85, "sizes_of_the_largest_moments_within_atomic_spheres_μB": {"Mo": 1.16}}, "ground_state": {"method": "r²SCAN+U+rVV10", "program": "dft", "energy_above_hull_meV_per_atom": 147, "band_gap_eV": 2.21, "magnetic_order": "antiferromagnetic"}, "notes_on_the_results": {"notes": ["The remaining notes are on the crystal's structure and ground state.", "The gap in r²SCAN+U+rVV10 may be too narrow, but a U on Mo or W can also open a gap in a crystal that is really a metal.", "A U works against bonds between atoms of Mo or W, and favours moments in their place: in our tests with r²SCAN, it removed the pairs of MoO₂'s measured structure, and took the real La₂Mo₂O₇ from 9 to 67 meV per atom above the hull. Here such atoms have moments and lie near enough to bond, so those moments, the structure and any gap may be false, and the crystal may seem more stable than it is."]}, "run_times": {"this_property": ["HSE06 single point with band energies (40 atoms, 6 k-points, bands at 7 k-points, spin-polarised): 1.8 min on 32 vCPUs (AMD EPYC)."]}}